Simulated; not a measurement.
{"formula": "BaSrAg2Bi2", "space_group": "P-3m1", "property": "optical response and colour of a metal", "method": {"name": "r²SCAN+rVV10", "program": "dft", "known_error": "In our tests on 21 metals, its reflectance near 633 nm missed the measured one by 4 percentage points in the median, but by 19 to 28 in copper, TiN and AuAl₂, and in an earlier test by 38 in VN."}, "notes": ["The spectrum is that of independent particles, without local fields or spin–orbit coupling. The free electrons' damping isn't calculated, but taken as 0.1 eV. The transitions between bands are smeared by 0.1 eV, and their lifetimes, which would smooth peaks and dips, are left out.", "A reflectance is a flat surface's at normal incidence, and the colour is that of its mirror reflection in daylight. They and ε are means over polarisations. The film is free-standing and has that mean ε, and the sunlight is AM1.5G. The sphere is far smaller than the wavelength, and a value for a range is a mean over photon energy.", "r²SCAN+rVV10 puts the filled d bands of Ag too high, so any transitions from them begin too low, in a true metal by some tenths of an eV."], "caution": "Some of these results are doubtful; see the notes after them.", "structure": {"cell": {"a": 4.919, "c": 8.874}, "sites": [["Ba", "1a", 0, 0, 0], ["Sr", "1b", 0, 0, 0.5], ["Ag", "2d", "1/3", "2/3", 0.2754], ["Bi", "2d", "1/3", "2/3", 0.7428]], "relaxed_in": "r²SCAN+rVV10", "starting_structure": "a calculated one from the Open Quantum Materials Database"}, "values": {"unscreened_plasma_energy_of_free_electrons_eV": null, "polarisation_of_plasmon_and_onset": "none, as they are those of the mean ε", "lowest_plasmon_eV": null, "interband_onset_eV": null, "reflectance_percent": {"450 nm": 51, "550 nm": 52, "633 nm": 51, "650 nm": 50}, "permittivity_at_633_nm": {"ε1": 20, "ε2": 22}, "interband_ε2": {"0.5 eV": 5.1, "0.75 eV": 4.9, "1 eV": 5.7, "1.25 eV": 7.3, "1.5 eV": 7.6, "2 eV": 23, "3 eV": 12, "5 eV": 6.2}, "colour_CIELAB": {"L*": 77, "a*": -1, "b*": 0, "C*": 1}, "sunlight_absorbed_by_an_opaque_piece_percent": 55, "daylight_through_a_10_nm_film_percent": 19, "width_of_hyperbolic_range_eV": 0.0, "absorption_of_a_small_sphere_in_water_um2_per_um3": {"400 to 700 nm": 13, "700 to 1350 nm": 1.9}, "mean_interband_ε2_from_800_to_2500_nm": 6.1}, "ground_state": {"method": "r²SCAN+rVV10", "program": "dft", "energy_above_hull_meV_per_atom": 0, "magnetic_order": "none"}, "notes_on_the_results": {"notes": ["In this method it is a semimetal, whose few free carriers depend on how the Fermi level is smeared. Their plasma energy comes out about 0.3 eV (0.4 across c and 0.1 along c), which is too rough to count as a value, and the plasmon gets none either.", "Up to 8 eV, the mean ε₂ of the transitions between bands has a local peak of 24 at 2.2 eV. It is already over 1 at 0.3 eV, the lowest energy that is looked at, so no onset is given.", "At 633 nm, depending on the polarisation, it reflects 53% across c and 46% along c, a contrast of 7 points.", "The absorption of a small sphere of it in water has no strong, clear peak between 0.5 and 5 eV, but rises to 75 μm² per μm³ by 5 eV. The sphere's plasmon needs ε₁ near −3.5 and a small ε₂.", "From 3.70 eV to 4.79 eV, ε₁ is negative for one polarisation and positive for another, and that is the widest of several such stretches. But to count as hyperbolic it has to be larger in size than ε₂ in both, and no such range is 0.05 eV wide. Within that stretch it comes nearest at 4.44 eV, where ε is −2.6 + 7.2i across c and 2.5 + 5.6i along c.", "The remaining notes are on the crystal's structure and ground state.", "The crystal's relaxation began in space group P3m1 with 6 atoms in the primitive cell, and ended within 0.03 Å of the higher symmetry of space group P-3m1.", "The ground state's bands, in r²SCAN+rVV10, touch or overlap only slightly, and that functional can close a real gap."]}, "run_times": {"this_property": ["r²SCAN+rVV10 single point with independent-particle optics (6 atoms, 375 k-points, 61 empty bands): 73 min on 4 vCPUs (AMD EPYC)."]}}